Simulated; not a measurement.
{"formula": "Y3AlO", "space_group": "Pm-3m", "property": "relaxed structure and formation energy", "method": {"name": "r²SCAN", "program": "dft", "known_error": "On compounds other than oxides and halides in our tests, it missed measured formation enthalpies by 0.06 eV per atom and volumes by 1.6% on average. Its competing phases and elements may have used one too. Put on one zero, their energies agreed within 0.13 meV per atom in nine of ten, but about one magnetic run in fifty ended in another state."}, "notes": ["A learned potential took the relaxation's first steps, and DFT finished it. No distortion of lower symmetry was looked for, except any that an order of spins or orbitals brings, so the crystal may be unstable against one.", "The hull is built from a list of measured and predicted phases of these elements, in the same method. Most of those were relaxed by a learned potential and then loosely by DFT, which in a few left the potential's cell as it was.", "In our tests the cohesive energies of 22 transition metals missed by 0.4 eV per atom on average, and a compound carries its elements' errors in proportion.", "The states at the Fermi level are averaged over about 0.1 eV.", "The formation energy is relative to hcp Y (ferromagnetic in r²SCAN, unlike the real metal; the moments lower it by about 40 meV per atom), fcc Al and O₂ molecules.", "Our list of phases has no other structure of this formula, so none was compared."], "values": {"formation_energy_eV_per_atom": -1.48, "energy_above_hull_meV_per_atom": 12, "cohesive_energy_eV_per_atom": 5.24, "band_gap_eV": 0.0, "states_at_fermi_level_per_eV_per_atom": 0.57, "unenhanced_sommerfeld_coefficient_mJ_per_K2_per_mol_of_atoms": 1.35, "density_g_per_cm3": 4.89, "volume_Å3_per_atom": 21.02, "magnetic_order": "none", "dimensions_of_bonding": 3, "is_polar": false, "nearest_neighbours_Å": {"Y–O": 2.36, "Y–Al": 3.34}, "neighbours": {"Y": "2 O at 2.36 Å (180° apart), 8 Y at 3.34 Å and 4 Al at 3.34 Å", "Al": "12 Y at 3.34 Å [cuboctahedron]", "O": "6 Y at 2.36 Å [OY₆ octahedron]"}, "lowest_mixture_of_other_formulas": [{"formula": "Y2Al", "space_group": "Pnma", "share_of_atoms": 0.6, "formation_energy_eV_per_atom": -0.336, "structure_is_from": "the Materials Project"}, {"formula": "Y2O3", "space_group": "Ia-3", "share_of_atoms": 0.333, "formation_energy_eV_per_atom": -3.871, "structure_is_from": "the Materials Project"}, {"formula": "Y", "share_of_atoms": 0.067}], "energy_above_that_mixture_meV_per_atom": 12}, "structure": {"cell": {"a": 4.719}, "sites": [["Y", "3c", 0, 0.5, 0.5], ["Al", "1a", 0, 0, 0], ["O", "1b", 0.5, 0.5, 0.5]], "relaxed_in": "r²SCAN", "before_relaxation": {"source": "a calculated one, made by putting other elements into a structure from the Materials Project or the Crystallography Open Database and relaxing it with the learned potential PET-OMat", "space_group": "Pm-3m", "cell": {"a": 4.728}, "sites": [["Y", "3c", 0, 0.5, 0.5], ["Al", "1a", 0, 0, 0], ["O", "1b", 0.5, 0.5, 0.5]]}}, "notes_on_the_results": {"notes": ["The relaxed crystal is itself among the listed phases, one built by analogy with a form of La₃AlO.", "No lower state came from starting with parallel or opposed spins. The first, coarse run had moments, which died in the relaxation."]}, "run_times": {"relaxation_and_ground_state": ["r²SCAN single point, 11 runs: from 4 s (5 atoms, 500 k-points, light settings) to 18 s (10 atoms, 216 k-points, spin-polarised, light settings) on 4 vCPUs (AMD EPYC), summing to 96 s.", "r²SCAN relaxation (5 atoms, 500 k-points, spin-polarised, 4 steps): 11 s on 4 vCPUs (AMD EPYC).", "r²SCAN single point with band energies (5 atoms, 500 k-points, bands at 85 k-points): 9 s on 4 vCPUs (AMD EPYC).", "Together these used 7.7 vCPU-minutes."]}}